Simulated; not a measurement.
{"formula": "BPO4", "space_group": "I-4", "property": "the band gap in LAK, TASK, mTASK or HLE17, semilocal stand-ins for a hybrid", "method": {"name": "a meta-GGA made for gaps, starting from the crystal as relaxed in r²SCAN", "program": "VASP 6.6.1", "settings": {"functional": "TASK"}, "run_in": "TASK", "in_general": "Each meta-GGA is self-consistent on the ground state's structure and magnetic order, without spin–orbit coupling. In our tests against measured gaps, mean errors for s–p semiconductors and wide-gap insulators were: TASK +0.1 and −0.5 eV, mTASK +0.4 and +0.5, LAK −0.2 and −2.4, HLE17 −0.3 and −1.7, and r²SCAN −0.6 and −2.5. All were low for oxides with empty d shells, and TASK averaged −0.7 in oxides and fluorides. VASP gives the levels, and our own scripts find the band edges. Any check in GPAW calls Libxc through a wrapper of our own for LAK and HLE17, and makes some of its PAW files afresh."}, "structure": {"cell": {"a": 4.352, "c": 6.659}, "sites": [["B", "2a", 0, 0, 0], ["P", "2c", 0, 0.5, 0.25], ["O", "8g", 0.1387, 0.2414, 0.1231]], "relaxed_in": "r²SCAN", "starting_structure": "a measured one from the Crystallography Open Database"}, "values": {"band_gap_in_TASK_in_eV": 10.28, "excess_of_the_least_direct_gap_over_the_band_gap_in_TASK_in_eV": 0.16}, "notes_on_the_results": {"notes": ["Band gap in TASK, by VASP, on the structure that r²SCAN gave: 10.28 eV, indirect, from the zone-boundary point k = (0, 0, 1) to Γ. The least direct gap is 10.44 eV, at Γ. Here k is in the reciprocal axes of the conventional cell.", "Band gap in r²SCAN itself, by our DFT code in the ground state: 8.26 eV, indirect, from the zone-boundary point k = (0, 0, 1) to Γ."]}, "run_times": {"this_calculation": ["VASP, TASK ground state and band-edge search (6 atoms, 144 k-points): 35 s on 16 vCPUs (Intel Xeon)."]}}